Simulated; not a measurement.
{"formula": "MnCu5", "space_group": "C2/m", "property": "Bader charges", "method": {"name": "r²SCAN, with Bader's analysis of the density", "program": "our DFT code", "known_error": "In our tests on over 100 crystals, our DFT code's and VASP's mean charges of an element differed by 0.01 e in the median, and by about 0.3 e at most, in perchlorates, where our DFT code's match a calculation with all the electrons."}, "notes": ["Sites are numbered by element in the order of the structure's list, and are given only where an element's atoms differ by 0.05 e or more.", "A Bader charge is not an oxidation state: in a salt it's usually smaller, and in an alloy it also counts how the atoms share the space.", "Our own script averages the atoms' charges, and gives any maximum of the density on a bond between two like atoms of a non-metal or metalloid to those atoms.", "Electrons between the atoms, as in an electride, count as an atom's unless the density has a maximum there.", "The remaining notes are on the crystal's structure and ground state.", "r²SCAN can give a metal moments that are too large, or that the real one lacks, and can choose the wrong order."], "values": {"mean_charges_e": {"Mn": 0.67, "Cu": -0.13}, "charges_of_unlike_sites_e": {"Cu1": -0.1, "Cu2": -0.19, "Cu3": -0.1}, "mean_basin_volumes_Å3": {"Mn": 11.1, "Cu": 12.2}}, "structure": {"cell": {"a": 4.462, "b": 7.7, "c": 4.451, "beta": 109.97}, "sites": [["Mn", "2a", 0, 0, 0], ["Cu", "2d", 0, 0.5, 0.5], ["Cu", "4g", 0, 0.3337, 0], ["Cu", "4h", 0, 0.1706, 0.5]], "relaxed_in": "r²SCAN", "starting_structure": "a calculated one from the Alexandria database"}, "ground_state": {"method": "r²SCAN", "program": "our DFT code", "energy_above_hull_meV_per_atom": 26, "magnetic_order": "ferromagnetic"}, "run_times": {"this_property": ["Our DFT code, r²SCAN single point with Bader charges (6 atoms, 1,452 k-points, spin-polarised): 56 s on 16 vCPUs (AMD EPYC)."]}}